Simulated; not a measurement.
{"formula": "P", "space_group": "C2/m", "property": "effective masses", "method": {"name": "r²SCAN+rVV10 without spin–orbit coupling or phonons, as the bare bands' conductivity masses, averaged over each edge's carriers at 300 K", "program": "The DFT code and BoltzTraP2 26.3.1", "known_error": "We have no test on crystals of molecules, whose masses depend strongly on the functional, and whose real carriers often hop as small polarons."}, "notes": ["A carrier's mass is the harmonic mean over directions.", "The distance to the next band is the least at one k-point, among the states within 0.1 eV of the edge.", "Coordinates of k are in the reciprocal axes of the conventional cell.", "The remaining notes are on the crystal's structure and ground state.", "In a crystal of molecules, the gap in r²SCAN+rVV10 was typically 35 to 45% narrower than by G₀W₀ in our tests."], "caution": "The crystal's structure or ground state is in some doubt; see the notes after the results.", "structure": {"cell": {"a": 9.238, "b": 8.265, "c": 5.422, "beta": 90.28}, "sites": [["P", "4i", 0.1488, 0, 0.2559], ["P", "4i", 0.2837, 0, 0.9244], ["P", "8j", 0.1452, 0.3674, 0.7457]], "relaxed_in": "r²SCAN+rVV10", "starting_structure": "a calculated one from the Materials Project"}, "values": {"electron_mass_mₑ": 0.62, "electron_masses_by_direction_mₑ": {"at 33° from the normal to the ab plane": 0.38, "along b": 0.56, "at 33° from a": 2.3}, "electron_density_of_states_mass_mₑ": 0.79, "effective_density_of_conduction_states_at_300_K_per_cm3": 1.8e+19, "conduction_bottom_at": "Γ", "distance_to_the_next_conduction_band_eV": 0.58, "hole_mass_mₑ": 1.7, "hole_masses_by_direction_mₑ": {"at 14° from the normal to the bc plane": 1.0, "along b": 2.1, "at 14° from c": 3.2}, "hole_density_of_states_mass_mₑ": 3.7, "effective_density_of_valence_states_at_300_K_per_cm3": 1.8e+20, "valence_top_at": "zone-boundary point k = (0.5, 0.5, −0.5)", "distance_to_the_next_valence_band_eV": 0.07}, "measured": ["Measured on P (black phosphorus, Cmce): electron mass 0.12 m_e (single crystal, cyclotron mass, field perpendicular to bc plane, 10.4 meV, cyclotron resonance).", "Measured on P (black phosphorus, Cmce): electron mass 0.38 m_e (single crystal, cyclotron mass, field perpendicular to ab plane, 10.4 meV, cyclotron resonance).", "Measured on P (black phosphorus, Cmce): electron mass 0.103 m_e (single crystal, cyclotron mass, field perpendicular to bc plane, 1.3-3.2 meV, cyclotron resonance).", "Measured on P (black phosphorus, Cmce): electron mass 0.33 m_e (single crystal, cyclotron mass, field perpendicular to ac plane, 10.4 meV, cyclotron resonance).", "Measured on P (black, Cmce): hole mass 0.17 m_e (principal component 1).", "Measured on P (black phosphorus, Cmce): hole mass 0.222 m_e (single crystal, cyclotron mass, field perpendicular to ac plane, 1.3-3.2 meV, cyclotron resonance).", "Measured on P (black phosphorus, Cmce): hole mass 0.166 m_e (single crystal, cyclotron mass, field perpendicular to bc plane, 10.4 meV, cyclotron resonance).", "Measured on P (black phosphorus, Cmce): hole mass 0.427 m_e (single crystal, cyclotron mass, field perpendicular to ab plane, 1.3-3.2 meV, cyclotron resonance)."], "ground_state": {"method": "r²SCAN+rVV10", "program": "dft", "energy_above_hull_meV_per_atom": 171, "magnetic_order": "none"}, "notes_on_the_results": {"notes": ["The remaining notes are on the crystal's structure and ground state.", "The crystal lies 171 meV per atom above another structure of this formula, in space group P2/c, whose strongest bonds, judged by their lengths, form layers."]}, "run_times": {"this_property": ["r²SCAN+rVV10 single point with band energies (8 atoms, 48 k-points, bands at 78 k-points): 9 s on 4 vCPUs (AMD EPYC).", "r²SCAN+rVV10 single point with band energies, 4 runs (8 atoms, 48 k-points): from 6 s (bands at 320 k-points) to 18 s (bands at 292 k-points) on 16 vCPUs, summing to 37 s.", "BoltzTraP2, band interpolation and Boltzmann transport (8 atoms, 4 bands, 592 irreducible k-points): 10 s on 4 vCPUs (AMD EPYC).", "Together these used 11 vCPU-minutes."]}}